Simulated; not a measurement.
{"formula": "VNiRuIr", "space_group": "Pmmm", "property": "Mössbauer parameters", "of": {"nucleus": "193Ir"}, "method": {"name": "r²SCAN", "program": "dft", "known_error": "These runs use's own PAW data, which differ from the ground state's."}, "notes": ["Spin–orbit coupling is left out, which can move the gradients at and beside Ir. In our tests it moved some heavy elements' by next to nothing, and Bi's in Bi₂Se₃ by over half."], "structure": {"cell": {"a": 3.544, "b": 3.754, "c": 3.826}, "sites": [["V", "1a", 0, 0, 0], ["Ni", "1g", 0, 0.5, 0.5], ["Ru", "1f", 0.5, 0.5, 0], ["Ir", "1d", 0.5, 0, 0.5]], "relaxed_in": "r²SCAN", "starting_structure": "a calculated one from the Alexandria database"}, "values": {"sites": {"Ir": {"isomer_shift_mm_per_s": 1.39, "quadrupole_splitting_mm_per_s": 1.9, "Vzz_1e21_V_per_m2": 12.3, "asymmetry": 0.18, "Vzz_axis": "along a"}}}, "ground_state": {"method": "r²SCAN", "program": "dft", "energy_above_hull_meV_per_atom": 0, "magnetic_order": "none"}, "notes_on_the_results": {"notes": ["The parameters are for atoms at rest. Velocities are for the γ ray of 73 keV. The splitting has the sign of eQVzz, for the ground level's tabulated quadrupole moment Q of +751 mb (Stone, IAEA, INDC(NDS)-0833, 2021).", "By Löwdin's projections in the DFT code, Ir's d orbitals hold 7.93 electrons, and dxy + dx²−y² − (dxz + dyz)/2 − dz² is −0.05, with z along the axis of Vzz. These counts move charge from anions to cations, so they compare only between sites with like neighbours, and to about 0.03 electron. A positive imbalance makes Vzz more positive, but uneven p orbitals, which aren't counted, often outweigh it.", "The isomer shift is against Ir metal, from the density at the nucleus by a straight line that is fitted to the measured shifts of 7 sites. So few sites make the known error itself unsure, and five of them are complex ions, which we calculated in salts of our own choice."]}, "run_times": {"this_property": ["r²SCAN single point with electric field gradients (4 atoms, 19,404 k-points): 2.5 min on 4 vCPUs (Intel Xeon).", "r²SCAN single point with electric field gradients on a coarser k-mesh as a check (4 atoms, 7,616 k-points): 48 s on 4 vCPUs (Intel Xeon).", "r²SCAN single point (4 atoms, 4,056 k-points): 39 s on 4 vCPUs (AMD EPYC).", "Together these used 16 vCPU-minutes."]}}